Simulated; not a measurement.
{"formula": "Sr2MgMoO6", "space_group": "I4/m", "property": "quasiparticle band gap", "method": {"name": "G₀W₀ from r²SCAN, without phonons or spin–orbit coupling, but for the values that name the coupling", "program": "dft", "known_error": "In our tests on 47 oxides of early transition metals, G₀W₀ from r²SCAN was nearly always too wide: by 0.3 eV on average against ten band gaps, and by 1.2 against 37 edges of absorption. With Ti, V or Cr that is probably partly because our basis is incomplete."}, "notes": ["For the gap with spin–orbit coupling, each band edge is moved as the coupling moves it in r²SCAN.", "Excitons absorb light below this gap: by some tens of meV in a covalent semiconductor, by up to several tenths of an eV in an oxide, and by 1 to 4 eV where molecular ions or separate groups, such as NO₂⁻ or VO₄³⁻, hold them.", "The DFT code gives the quasiparticle levels, and our own scripts extrapolate them in plane waves and k-points and interpolate them onto a denser mesh of k-points.", "Coordinates of k are in the reciprocal axes of the conventional cell.", "The remaining notes are on the crystal's structure and ground state.", "A measured crystal that otherwise matches it is reported with a distortion to a lower symmetry, which the calculated one lacks."], "caution": "Some of these results are doubtful; see the notes after them.", "values": {"band_gap_eV": 4.05, "gap_type": "indirect, but nearly direct", "valence_top_at": "Γ", "conduction_bottom_at": "zone-boundary point k = (0.5, 0.5, 0)", "least_direct_gap_eV": 4.06, "least_direct_gap_at": "zone-boundary point k = (0.5, 0.5, 0)", "numerical_error_eV": 0.07, "quasiparticle_weight_at_valence_top": 0.74, "quasiparticle_weight_at_conduction_bottom": 0.78, "gap_between_the_same_states_in_r²SCAN_eV": 2.57, "gap_between_the_same_states_with_bare_exchange_eV": 12.8, "band_gap_with_spin_orbit_eV": 4.04, "least_direct_gap_with_spin_orbit_eV": 4.06}, "measured": ["Measured: band gap 2.7 eV (powder, diffuse reflectance)."], "structure": {"cell": {"a": 5.559, "c": 7.959}, "sites": [["Sr", "4d", 0, 0.5, 0.25], ["Mg", "2a", 0, 0, 0], ["Mo", "2b", 0, 0, 0.5], ["O", "4e", 0, 0, 0.259], ["O", "8h", 0.2239, 0.2946, 0]], "relaxed_in": "r²SCAN", "starting_structure": "a measured one from the Crystallography Open Database"}, "ground_state": {"method": "r²SCAN", "program": "dft", "energy_above_hull_meV_per_atom": 0, "band_gap_eV": 2.57, "magnetic_order": "none"}, "notes_on_the_results": {"notes": ["Other k-points, in another valley or along a flat band, lie so near an edge in energy that whether the gap is direct is too close to tell. Taken at face value, the valence band is about as high at a point near k = (0.18, 0.19, 0) as at Γ.", "In r²SCAN the valence-band top is at a point near k = (0.18, 0.19, 0), where G₀W₀'s band is too near its own top to tell which is higher.", "On 64 k-points, with the screening and the empty bands cut off at 100 eV, G₀W₀'s gap is an unconverged 3.87 eV. Extrapolating the mesh, from 27 and 64 points, changes that by +0.01 eV. Extrapolating the basis, by runs with harder PAW files and cutoffs of up to 260 eV on a coarser mesh, and by a remainder that is fitted to higher cutoffs in small cells, changes it by +0.17 eV. The numerical error is about ±0.07 eV, mostly from the basis.", "Spin–orbit coupling changes r²SCAN's gap by under 0.02 eV.", "The remaining notes are on the crystal's structure and ground state.", "The crystal's relaxation began in space group P-1 with 10 atoms in the primitive cell, and ended within 0.03 Å of the higher symmetry of space group I4/m."]}, "run_times": {"this_property": ["G₀W₀@r²SCAN quasiparticle energies with their ground state, 5 runs (10 atoms): from 7 s (4 k-points, 319 bands, 100 eV screening cutoff) to 50 s (4 k-points, 1,211 bands, 260 eV screening cutoff) on 4 vCPUs (Intel Xeon), summing to 2.1 min.", "G₀W₀@r²SCAN quasiparticle energies with their ground state (10 atoms, 4×4×4 k-mesh, 319 bands, 100 eV screening cutoff): 35 s on 16 vCPUs (Intel Xeon).", "r²SCAN single point with band energies, 2 runs (10 atoms, 4×4×4 k-mesh): 12 s (bands at 2 k-points) and 16 s (bands at 37 k-points) on 4 vCPUs (Intel Xeon).", "r²SCAN+SOC single point with band energies (10 atoms, 4×4×4 k-mesh, with a search for the band edges over many further k-points): 9 s on 16 vCPUs (Intel Xeon).", "Together these used 22 vCPU-minutes."]}}